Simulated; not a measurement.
{"property": "core-level binding energies and their shifts (XPS)", "surface": "bare In₀.₅Ga₀.₅As(110)", "species": "XeF2 (xenon difluoride), after a reaction on the surface. It is split into Xe (with no bond to the surface), F (bonded to the surface's Ga) and F (bonded to the surface's As). Within the adsorbate 2 Xe–F bonds opened.", "structure_from": "r²SCAN+rVV10 in our DFT code relaxed it, after a search with a learned potential. That search was for the whole adsorbate and met this product on the way, so other products may lie lower, and the barrier to it wasn't calculated. In that functional it lies at -5.05 eV from the clean slab and the free adsorbate.", "series": ["Core levels of the products of the adsorption of fluorinating gases on bare In₀.₅Ga₀.₅As(110), changing the gas", "Core levels of the products of the adsorption of XeF2 on the bare (110) faces of zinc-blende semiconductors, changing the compound"], "slab": "The slab was cut from the bulk crystal, with 5 atomic layers and a bare, relaxed back. The lowest 2 are held. Here its cell has 30 As, 15 In, 15 Ga, Xe and 2 F in all, on 1.46 nm², which makes 0.69 of the added species per nm². The alloy is modelled as ordered, with alternate cube planes of In and Ga, so that the two alternate along the face's chains.", "definition": "A binding energy is the energy that takes one electron out of that atom's core shell, with the other electrons relaxed and the nuclei held, as in the main line of an X-ray photoelectron spectrum (XPS). It counts from the clean face's vacuum level, with the substrate's own lines held where they are on the clean face, as spectra are aligned in practice. A measured spectrum counts from the sample's Fermi level, and so lies several eV lower, so it's the distances between the lines here, the substrate's included, that compare with one. A shift is this line less the other, so that a positive one is a higher binding energy. Its initial-state part is the change in the depth of the shell's Kohn–Sham level without a hole, and its final-state part is the rest, which is negative where the hole is better screened. Satellites, multiplets and vibrations are left out.", "method": "Plane-wave PAW DFT in VASP 6.6.1, in r²SCAN, HSE06 and PBEsol, all on that one structure, with a cutoff of 450 eV, real-space projectors, Gaussian smearing of 0.05 eV, a shifted 2×2 mesh, and the Coulomb kernel cut off across the vacuum. The PAW files are As_GW, In_d, Ga_d, Xe_GW and F. Each energy is the difference of two self-consistent total energies, with and without the hole (ΔSCF). The hole is spherical and has no spin, and the rest of the core is frozen. The runs have no spin. The electron leaves the slab. Our own classical correction turns the thin slab, with a hole in every cell, into a thick solid with one hole. It treats the hole as a charge in a layered dielectric (after Komsa and Pasquarello, Phys. Rev. Lett. 110, 095505, 2013), whose permittivity is the slab's own answer to a field in r²SCAN. With a hole the bands' fillings are held, with few or no empty bands, so VASP's warnings of too few bands and of their order are expected. The energy is minimised until a step gains under 3 meV, or for at most 16 steps (twice, if those still gain over 30), in PBEsol from the ground state's orbitals, and then in each other functional from the last one's. That aims at the state which grows out of the ground state, though where the hole pulls an empty level down, electrons can drift into it. HSE06 took one point of that mesh, plus r²SCAN's change from there to the whole mesh. Charges are Bader's, from critic2, and count the hole's own. They're only a rough guide to a shift, since a hole makes its atom's basin swell, and the border between two atoms of one element moves easily. So a species' gain of Bader electrons overstates what the hole draws from the slab, most of all where its atom is bonded to the surface. A bond here is a distance within about 0.4 Å of the sum of two covalent radii.", "scale": "The calculation gives only differences, so each functional is made to match one measured line of each element, which no shift depends on: F 1s at 694.31 eV in HF gas (as given by Beach, 1985); Xe 3d5/2 at 676.7 eV in Xe gas (as given by Schippers et al., 2014); As 3d5/2 at 41.7 eV from the Fermi level in arsenic (as given by the X-Ray Data Booklet), with HSE06 made to match r²SCAN on AsH3 gas instead; Ga 2p3/2 at 1116.4 eV from the Fermi level in gallium (as given by the X-Ray Data Booklet), with HSE06 made to match r²SCAN on GaMe3 gas instead; In 3d5/2 at 443.9 eV from the Fermi level in indium (as given by the X-Ray Data Booklet), with HSE06 made to match r²SCAN on InMe3 gas instead. ", "known_errors": "Our lab check was on bare and ended faces of Si, Ge, diamond and SiC, small organic molecules on Si and Ge, and bare III–V faces. r²SCAN missed 31 measured shifts between two lines of one element in one sample by 0.12 eV on average, or 25% of their mean size (HSE06 by 0.12 eV and PBEsol by 0.14 eV), and by 0.6 at most, and had the right sign in 24 of the 25 of 0.2 eV or more. It missed 6 distances between lines of unlike elements by 0.17 eV on average, or 0.06% (HSE06 by 0.16 eV and PBEsol by 0.24 eV), and by 0.3 at most. In a change of those from one species or surface to another it missed by 0.23 eV, or 25% of the changes' mean size. That met our own marks. It had no case like this one, with such a species on this sort of substrate, so these values' errors may be larger. The scale of As, Ga and In is set in a metallic crystal, and carries over to other materials less well. On such scales r²SCAN's binding energies of gases were off from measurements by -0.1 to +0.1 eV for Sn, -1.2 to -0.3 eV for Ti, -1.1 to -0.3 eV for Cr, +0.3 to +0.4 eV for Fe and +0.2 to +0.9 eV for Co (at most 0.3%), and no other element was tested. A distance between such a line and another element's has that error too, and shifts between like compounds should be surer. On the molecules by which we chose the PAW files, r²SCAN's shifts differed on average from those of all-electron PySCF, whose whole core relaxes, by 0.03 eV for F (3%; 8 molecules; 0.01 eV in the final-state part alone), 0.04 eV for Xe (1%; 2 molecules; 0.05 eV in the final-state part alone), 0.07 eV for As (3%; 3 molecules; 0.03 eV in the final-state part alone), 0.04 eV for Ga (2%; 4 molecules; 0.29 eV in the final-state part alone) and 0.04 eV for In (2%; 3 molecules; 0.08 eV in the final-state part alone). In tests on a few insulators and semiconductors, a line moved by 0.03 eV on average and 0.16 at most with the holes twice as far apart, at the same coverage (21 holes, in PBEsol); by 0.03 eV on average and 0.10 at most with a thicker slab (9 holes, in PBEsol); by 0.01 eV on average and 0.08 at most with a finer k-mesh (15 holes, in PBEsol); by 0.03 eV on average and 0.13 at most with a cutoff of 600 eV and exact projectors (9 holes, in r²SCAN). Between our thin slabs of one compound, the distance of the substrate's own lines from each other varies by up to about 0.4 eV (0.7 in SrTiO₃). No shift of a surface species from a free molecule was checked against measurements, and such a one also has the error of the face's vacuum level. The lines are for this coverage, and include the field of the species in the other cells. In three PBEsol tests outside metals, a quarter of the coverage moved a line by 0.14 to 0.37 eV, or 14 to 27% of the species' change to the vacuum level. A line also depends on its structure: bonds 0.02 Å shorter moved one molecule's Hf 4f by 0.22 eV.", "substrate": {"about": "Its own lines are of a hole on one atom near the clean slab's middle, which is only 4 Å under its outermost atoms, moved by their initial-state shifts to the mean of that element's atoms there.", "binding_energy_eV": {"In 3d5/2": {"r²SCAN": 449.01, "HSE06": 448.97, "PBEsol": 448.91}, "Ga 2p3/2": {"r²SCAN": 1121.79, "HSE06": 1121.81, "PBEsol": 1121.62}, "As 3d5/2": {"r²SCAN": 45.48, "HSE06": 45.52, "PBEsol": 45.56}}, "electronic_permittivity_in_the_slab's_middle_in_r²SCAN": 12.1, "change_of_the_vacuum_level_from_the_clean_face's_in_r²SCAN_eV": 0.2}, "lines": [{"line": "F 1s", "atom": "F1", "which_is": "F, bonded to As of the surface", "atoms_like_it_with_itself": 1, "bond_lengths_ang": {"surface As": [1.78]}, "height_over_the_clean_face's_outermost_heavy_atom_ang": 0.7, "binding_energy_eV": {"r²SCAN": 689.26, "HSE06": 689.17, "PBEsol": 689.2}, "shifts": [{"from": "free XeF2's F bonded to Xe", "eV": {"r²SCAN": -2.08, "HSE06": -2.05, "PBEsol": -2.27}, "initial-state_part_in_r²SCAN_eV": 0.02, "final-state_part_in_r²SCAN_eV": -2.1}], "in_r²SCAN": {"bader_charge_without_and_with_the_hole_e": [-0.68, 0.0], "species'_gain_of_bader_electrons_with_the_hole": 0.31, "correction_for_the_hole's_images_already_included_eV": 2.05}}, {"line": "Xe 3d5/2", "atom": "Xe2", "which_is": "Xe (which has no bond to the surface)", "atoms_like_it_with_itself": 1, "height_over_the_clean_face's_outermost_heavy_atom_ang": 2.2, "binding_energy_eV": {"r²SCAN": 675.17, "HSE06": 675.13, "PBEsol": 675.08}, "shifts": [{"from": "free XeF2's Xe bonded to 2 F", "eV": {"r²SCAN": -4.44, "HSE06": -4.7, "PBEsol": -4.4}, "initial-state_part_in_r²SCAN_eV": -2.77, "final-state_part_in_r²SCAN_eV": -1.67}], "in_r²SCAN": {"bader_charge_without_and_with_the_hole_e": [0.03, 0.92], "species'_gain_of_bader_electrons_with_the_hole": 0.14, "correction_for_the_hole's_images_already_included_eV": 2.45}}, {"line": "F 1s", "atom": "F3", "which_is": "F, bonded to Ga of the surface", "atoms_like_it_with_itself": 1, "bond_lengths_ang": {"surface Ga": [1.78]}, "height_over_the_clean_face's_outermost_heavy_atom_ang": 1.0, "binding_energy_eV": {"r²SCAN": 688.05, "HSE06": 687.94, "PBEsol": 688.08}, "shifts": [{"from": "free XeF2's F bonded to Xe", "eV": {"r²SCAN": -3.29, "HSE06": -3.28, "PBEsol": -3.38}, "initial-state_part_in_r²SCAN_eV": -1.68, "final-state_part_in_r²SCAN_eV": -1.61}], "in_r²SCAN": {"bader_charge_without_and_with_the_hole_e": [-0.74, 0.0], "species'_gain_of_bader_electrons_with_the_hole": 0.24, "correction_for_the_hole's_images_already_included_eV": 2.14}}, {"line": "As 3d5/2", "atom": "As4", "which_is": "surface As bonded to 2 Ga and In, and to F of the species", "atoms_like_it_with_itself": 1, "bond_lengths_ang": {"Ga": [2.48, 2.58], "In": [2.65], "species F": [1.78]}, "height_over_the_clean_face's_outermost_heavy_atom_ang": -0.6, "binding_energy_eV": {"r²SCAN": 46.9, "HSE06": 46.99, "PBEsol": 46.83}, "shifts": [{"from": "the substrate's own line", "eV": {"r²SCAN": 1.43, "HSE06": 1.47, "PBEsol": 1.26}, "initial-state_part_in_r²SCAN_eV": 1.13, "final-state_part_in_r²SCAN_eV": 0.3}], "in_r²SCAN": {"bader_charge_without_and_with_the_hole_e": [0.12, 0.09], "correction_for_the_hole's_images_already_included_eV": 1.95}}, {"line": "Ga 2p3/2", "atom": "Ga5", "which_is": "surface Ga bonded to 3 As, and to F of the species", "atoms_like_it_with_itself": 1, "bond_lengths_ang": {"As": [2.43, 2.47, 2.58], "species F": [1.78]}, "height_over_the_clean_face's_outermost_heavy_atom_ang": -0.4, "binding_energy_eV": {"r²SCAN": 1121.66, "HSE06": 1121.71, "PBEsol": 1121.49}, "shifts": [{"from": "the substrate's own line", "eV": {"r²SCAN": -0.13, "HSE06": -0.11, "PBEsol": -0.13}, "initial-state_part_in_r²SCAN_eV": -0.65, "final-state_part_in_r²SCAN_eV": 0.52}], "in_r²SCAN": {"bader_charge_without_and_with_the_hole_e": [1.06, 1.07], "correction_for_the_hole's_images_already_included_eV": 1.98}}], "agreement_of_the_functionals": {"shifts_whose_sign_they_agree_on": 5, "shifts_whose_sign_they_disagree_on": 0, "their_mean_span": "0.17 eV, or 7% of the shifts' mean size"}, "clean_face's_top_atoms'_binding_energies_in_r²SCAN_eV": ["As bonded to Ga and 2 In, 0.0 Å deep: 45.30", "Ga bonded to 3 As, 0.8 Å deep: 1121.99", "As bonded to 2 Ga and In, 0.2 Å deep: 45.30"], "structure": {"about": "In Å, with z along the outward normal. The atoms with lines are numbered, and the rest of the species and the slab's nearest atoms follow.", "cell_ang": [[10.16, 0.0, 0.0], [-0.061, 14.347, 0.0], [0.0, 0.0, 22.0]], "atoms": ["F1 0.00 0.00 0.00", "Xe2 3.03 0.01 1.49", "F3 6.58 -1.93 0.29", "As4 -0.65 -1.01 -1.31", "Ga5 6.95 -0.91 -1.12", "As 6.39 1.41 -0.68", "As 6.34 -2.30 -3.07", "Ga 0.38 0.16 -3.25", "In 0.72 -3.28 -1.40", "In 3.91 1.71 -1.35"]}, "run_times": ["the ground state of a slab in VASP, in PBEsol and then r²SCAN, with its answer to a field (63 atoms): 897 s on 16 vCPUs (AMD EPYC).", "the ground state of a slab in VASP, in PBEsol and then r²SCAN and then HSE06 (63 atoms): 1,547 s on 16 vCPUs (Intel Xeon).", "a core hole of a slab in VASP, in PBEsol and then r²SCAN, 5 runs (63 atoms): 407 to 494 s each on 16 vCPUs (AMD EPYC, Intel Xeon).", "a core hole of a slab in VASP, in PBEsol and then r²SCAN and then HSE06, 5 runs (63 atoms): 1,051 to 1,512 s each on 16 vCPUs (AMD EPYC)."]}